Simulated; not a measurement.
{"formula": "Cu3NbSe4", "space_group": "P-43m", "property": "relaxed structure and ground state", "method": {"name": "r²SCAN+D3", "program": "dft", "in_general": "The crystal is relaxed with density functional theory in a plane-wave PAW code, using r²SCAN+D3, with spin. That is r²SCAN, a meta-GGA functional, with the D3(BJ) correction for dispersion forces. DFT starts from a learned potential's guess (PET-MAD or PET-OMat) where that lies near the starting structure, and from the starting structure too where the guess goes far. A few collinear magnetic orders are tried wherever a moment survives, and the relaxation keeps the starting symmetry unless such an order lowers it. All this is at 0 K, for perfectly ordered crystals, without zero-point energy, spin–orbit coupling or a Hubbard U. D3 adds an attraction between pairs of atoms, whose strength goes by their elements and their numbers of neighbours. It is used with Becke–Johnson damping and without its three-body term. D4 has one, but its pair terms differ too, since they depend on charges and have other fitted numbers. In the binding between layers, chains or molecules, that difference outweighed the triples in about half of 38 crystals that we compared. For some elements the pairs' strength can change abruptly with the number of neighbours, which put steps of up to 75 meV per atom in the energies of their measured crystals as we scaled the cells. Such steps turned up with Cr, Mn, Fe, Co, Ni, Ge, Mo, Tc, Ru, Pd, In, Sn, W, Re, Tl and Pb, though seldom with some of them."}, "structure": {"cell": {"a": 5.602}, "sites": [["Cu", "3c", 0, 0.5, 0.5], ["Nb", "1b", 0.5, 0.5, 0.5], ["Se", "4e", 0.2477, 0.2477, 0.2477]], "relaxed_in": "r²SCAN+D3", "starting_structure": "a calculated one from the Materials Project", "before_relaxation": {"space_group": "P-43m", "cell": {"a": 5.665}, "sites": [["Cu", "3c", 0, 0.5, 0.5], ["Nb", "1b", 0.5, 0.5, 0.5], ["Se", "4e", 0.2499, 0.2499, 0.2499]]}}, "values": {"volume_Å3_per_atom": 21.97, "density_g_per_cm3": 5.66, "formation_energy_eV_per_atom": -0.561, "band_gap_eV": 1.52, "least_direct_gap_eV": 1.96, "magnetic_order": "none"}, "notes_on_the_results": {"notes": ["Relaxed Cu₃NbSe₄: space group P-43m, 8 atoms in the primitive cell, 21.97 Å³ per atom, 5.66 g/cm³", "Neighbours: Cu has 4 Se at 2.43 Å and 2 Nb at 2.80 Å [CuSe₄ tetrahedron]. Nb has 4 Se at 2.45 Å and 6 Cu at 2.80 Å [NbSe₄ tetrahedron]. Se has 3 Cu at 2.43 Å and 1 Nb at 2.45 Å. The shortest Cu–Cu distance is 3.96 Å.", "Formation energy: −0.561 eV per atom, from fcc Cu (space group Fm-3m), bcc Nb (space group Im-3m) and trigonal Se (space group P3_121).", "Magnetism: no moments survive from a start with parallel spins.", "Band gap (r²SCAN+D3): 1.52 eV, indirect, from R to X. The least direct gap is 1.96 eV, at X."]}, "run_times": {"this_calculation": ["r²SCAN+D3 single point, 2 runs (8 atoms): 8 s (54 k-points, spin-polarised) and 8 s (256 k-points) on 4 vCPUs (AMD EPYC).", "r²SCAN+D3 relaxation (8 atoms, 54 k-points, 5 steps): 11 s on 4 vCPUs (AMD EPYC).", "r²SCAN+D3 single point with band energies, 3 runs (8 atoms, 54 k-points): from 7 s (bands at 21 k-points) to 12 s (bands at 36 k-points) on 4 vCPUs (AMD EPYC), summing to 26 s.", "s-dftd3, D3 dispersion energies at several volumes (8 atoms): 2 s on 4 vCPUs (AMD EPYC).", "Together these used 3.7 vCPU-minutes."]}}